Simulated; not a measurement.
{"title": "B₂H₆(g) → BH₃* + BH₃(g), at the two atoms of one dimer (bare Ge and bare Ge) on otherwise H-covered Ge(001)-2×1, strained by −3.0% in its plane", "sort": "dissociative adsorption", "process": "epitaxy on Ge from the vapour, or its doping, pretreatment or contamination", "equation": "B₂H₆(g) → BH₃* + BH₃(g)", "surface": "H-covered Ge(001)-2×1, strained by −3.0% in its plane: rows of dimers, eight to a cell. Each dangling bond bears H, except at the reacting site. The site is the two atoms of one dimer (Ge and Ge), which are bare. What it costs to uncover a site isn't counted. In the equation, * marks a group on the surface.", "molecules": ["diborane"], "series": [{"series": "dissociative adsorption, as the strain changes (reaction: B₂H₆(g) → BH₃* + BH₃(g); crystal: Ge; face: (001)-2×1; cover of the other sites: H; at the two atoms of one dimer (bare Ge and bare Ge))", "what_changes": "the strain", "here": "strained by −3.0% in its plane"}, {"series": "dissociative adsorption, as the crystal changes (reaction: B₂H₆(g) → BH₃* + BH₃(g); face: (001)-2×1; cover of the other sites: H; site: the two atoms of one dimer; strain: strained by −3.0% in its plane)", "what_changes": "the crystal", "here": "Ge, at the two atoms of one dimer (bare Ge and bare Ge)"}], "method": {"slab": "The slab has 7 atomic layers, and was built, before its strain, at the bulk's r²SCAN+rVV10 lattice constants. Its lowest two layers are held, as is the underside's ending of H. The top's reconstruction and cover were chosen, and weren't tested against others. For this record DFT relaxed all but the 64 held atoms of the slab's 158 (Ge₁₁₂H₄₆), in a periodic cell of 15.52 by 15.52 Å at 90° (2.41 nm²) that is 27.5 Å high.", "dft": "Plane-wave PAW DFT in our DFT code, with a cutoff of 510 eV (around which the plane waves fade out), the single k-point (0.25, 0.25), Gaussian smearing of 0.02 eV and a dipole correction. Each gas is one molecule in a box, at the same cutoff. Structures were converged on r²SCAN+rVV10's own forces, to 0.03 eV/Å unless a doubt says otherwise, by our optimiser, in which a learned potential only chooses the next point. Each energy is then a single point with a search for lower electronic states, magnetic ones included. The values in HSE06-D3(BJ), rev-vdW-DF2 and RPBE are such single points on r²SCAN+rVV10's structures, and not those methods' own minima or saddles. RPBE has no dispersion term, so can put a state that dispersion binds, as it does a large adsorbed molecule, far too high.", "search": "Paths were searched with the potential PET-MAD (PET-MAD-S 1.6, learned from r²SCAN without spin), with D3(BJ) added. From 2 choices of reacting atoms it relaxed 112 poses with the bonds half made, tried to climb from 22 of them to saddles, and drove the bonds from 10 other starts, and found 5 paths, repeats included. 2 of the lowest paths were then tried in DFT. The record gives one that runs downhill from the gas if there is one, and otherwise the lowest, preferring those without side reactions. A lower path, or another reaction altogether, may exist. Any barrier between the gas and the path's start wasn't searched for in DFT.", "zero_point_terms": "They are harmonic, from the vibrations of 12 atoms at and around the reacting bonds, with all the others held. Each is for r²SCAN+rVV10's own states, and needn't suit a method whose value is between others.", "warnings": "The optimiser's points go through the program's interface for dynamics, which can warn of a trajectory's energy whenever the search jumps to an unrelated structure. A real change of electronic state at a given structure shows against its single point, and is then listed as a doubt."}, "known_errors": ["This sort of step missed our check against measurements. Against 3 measured activation energies of hydrides' and HCl's sticking on Si(001) and Ge(001), with zero-point terms added and the lowest of our mechanisms for each, r²SCAN+rVV10 was off by 0.33 eV on average (98% of their mean size), and too low in each. On the same structures the error was 0.26 eV (77%) in HSE06-D3(BJ), 0.21 eV (62%) in rev-vdW-DF2, 0.19 eV (57%) in RPBE. An apparent activation energy of sticking is only a rough measure of the saddle's energy from the gas.", "In 94 random steps of this kind, a second search with two to four times the tries found a path more than 0.1 eV lower, or one with no barrier, in 6, where barriers averaged 1.0 eV. Six slower ones hadn't ended, and neither search can find a mechanism that wasn't among its routes.", "On our structures, mostly of non-metals, VASP's single points repeated 133 of r²SCAN+rVV10's barriers to 0.008 eV on average (1% of their mean size), and 159 reaction energies to 0.012 eV (1%). A finer k-mesh moved such values by under 0.01 eV on average (under 1%), and by 0.17 eV at most.", "Energies are electronic ones, extrapolated to no smearing, with no zero-point, thermal or entropy terms and no spin–orbit coupling. They hold for this slab and coverage, and the slab's size wasn't varied for this case."], "doubts": ["Some of these results are doubtful; see the notes after them."], "reacting_bonds": {"site_and_mechanism": "one BH₃ stays on a surface Ge atom", "bonds_to_form": ["B159–Ge11"], "bonds_to_break": ["B159–B160", "B159–H161", "B160–H162"]}, "outcome": "No saddle was found. The atoms were dragged into the product's bonding, and fell out of it when they were let go. So as far as it was followed, the step needs only the rise to the products apart. The rest of the way to the gas wasn't calculated.", "values": [{"quantity": "rise with no saddle", "definition": "The energy of the products apart less that of the adsorbed complex. r²SCAN+rVV10 found no saddle on the way. The other methods didn't test for one.", "eV": null, "withheld_because": ["This path's BH₃ lies well above the lowest product, so a route to that would probably rise much less."]}, {"quantity": "largest rise", "definition": "Each method's own largest rise from one state to a later one, between the reactants and the products, among the states that it calculated. In r²SCAN+rVV10 it's from the adsorbed complex to the products apart.", "eV": null, "withheld_because": ["This path's BH₃ lies well above the lowest product, so a route to that would probably rise much less."]}, {"quantity": "adsorption energy", "definition": "The energy of the adsorbed complex less that of the reactants apart. It's negative where the gas binds, before it reacts. Only places near the reacting sites were searched.", "eV": {"r²SCAN+rVV10": -0.31, "HSE06-D3(BJ)": -0.41, "rev-vdW-DF2": -0.28, "RPBE": 0.21}, "agreement": "The slab's 3 methods with dispersion agree on the sign, and span 0.13 eV, or 42% of r²SCAN+rVV10's value. RPBE, without dispersion, has the opposite sign to r²SCAN+rVV10.", "zero_point_term_to_add_eV": {"r²SCAN+rVV10": 0.02}}, {"quantity": "reaction energy", "definition": "The energy of the products apart less that of the reactants apart. It's negative where the step releases energy. The surface after was relaxed from this path's end, and may not be in its lowest form.", "eV": {"r²SCAN+rVV10": 1.1, "HSE06-D3(BJ)": 1.06, "rev-vdW-DF2": 1.12, "RPBE": 1.43}, "agreement": "The slab's 3 methods with dispersion agree on the sign, and span 0.06 eV, or 5% of r²SCAN+rVV10's value. RPBE, without dispersion, has the same sign as r²SCAN+rVV10.", "zero_point_term_to_add_eV": {"r²SCAN+rVV10": -0.19}}, {"quantity": "reaction energy to the lowest product found", "definition": "The same equation's energy, to the lowest product of a separate search over sites and conformers, which was built by rule and relaxed by DFT. No path to that product was calculated. This case's series take this value. Its route or site, before it relaxed: one BH₃ stays on a surface Ge atom. In it Ge12 is bonded to B159, Ge28, Ge24 and Ge11; B159 is bonded to H164, H163, H162, Ge12 and Ge11; H162 is bonded to B159 and Ge11.", "eV": {"r²SCAN+rVV10": 0.64, "HSE06-D3(BJ)": 0.67, "rev-vdW-DF2": 0.86, "RPBE": 1.07}, "agreement": "The slab's 3 methods with dispersion agree on the sign, and span 0.22 eV, or 34% of r²SCAN+rVV10's value. RPBE, without dispersion, has the same sign as r²SCAN+rVV10."}], "states": {"about": "All of these are r²SCAN+rVV10's, unless a key names another method. An atom's number is its place in the cell, and a bonded neighbour is any atom within about 1.3 times the sum of the covalent radii, which at a saddle can be a mere contact. Energies count from the surface before the step, with any arriving gas far away. Stiff vibrations are the harmonic ones above 1300 cm⁻¹, of the atoms around the reacting bonds alone. Bader's charges are left out where their basins were doubtful, and on a slab with covalent bonds between like atoms, where their signs can mislead. Löwdin's are on another scale, and are too positive by the electrons that their orbitals miss, as their mean shows. A slab's gap and edges are those of the whole thin slab at its k-points, surface states and underside included, so they aren't the material's own. Those points omit Γ, so they can overstate even the slab's gap, and serve only to compare states. Where a molecule has no bound empty level, its LUMO is a state of its box. The dipole is the whole cell's, and is positive where its positive end is on top.", "in_order": [{"state": "the surface before the step", "is": "a minimum", "bonded_neighbours_Å": {"Ge11": "Ge23 2.41, Ge27 2.41, Ge12 2.50"}, "loewdin_charges_e": {"Ge11": 0.22, "mean of all atoms": 0.03}, "gap_eV": {"r²SCAN+rVV10": 1.04, "HSE06-D3(BJ)": 1.44}, "band_edges_from_the_vacuum_eV": {"r²SCAN+rVV10": {"highest_filled": -4.93, "lowest_empty": -3.89}, "HSE06-D3(BJ)": {"highest_filled": -5.1, "lowest_empty": -3.67}}, "dipole_e_Å": 0.19}, {"state": "the arriving gas", "is": "a molecule of B₂H₆", "lengths_Å": {"B159–B160": 1.75, "B159–H161": 1.31, "B160–H162": 1.31}, "stiff_vibrations_per_cm": [1711, 1884, 2027, 2189, 2600, 2614, 2691, 2706], "bonded_neighbours_Å": {"B159": "H163 1.19, H164 1.19, H162 1.31, H161 1.31, B160 1.75", "B160": "H166 1.19, H165 1.19, H161 1.31, H162 1.31, B159 1.75", "H161": "B160 1.31, B159 1.31", "H162": "B159 1.31, B160 1.31"}, "loewdin_charges_e": {"B159": -0.15, "B160": -0.15, "H161": 0.21, "H162": 0.21, "mean of all atoms": 0.05}, "homo_lumo_gap_eV": {"r²SCAN+rVV10": 6.54, "HSE06-D3(BJ)": 7.48}}, {"state": "the adsorbed complex", "is": "a minimum off the path, the lowest that was found with the gas whole, which may lie at another site", "energy_eV": -0.31, "lengths_Å": {"B159–B160": 1.75, "B159–H161": 1.31, "B160–H162": 1.32, "H163–Ge11": 2.19, "B159–Ge11": 3.02}, "stiff_vibrations_per_cm": [1671, 1844, 2036, 2168, 2413, 2616, 2669, 2715], "bonded_neighbours_Å": {"Ge11": "Ge27 2.42, Ge23 2.42, Ge12 2.52", "B159": "H164 1.19, H163 1.21, H161 1.31, H162 1.31, B160 1.75", "B160": "H165 1.19, H166 1.19, H162 1.32, H161 1.33, B159 1.75", "H161": "B159 1.31, B160 1.33", "H162": "B159 1.31, B160 1.32", "H163": "B159 1.21"}, "loewdin_charges_e": {"Ge11": 0.24, "B159": -0.16, "B160": -0.15, "H161": 0.21, "H162": 0.23, "H163": 0.06, "mean of all atoms": 0.03}, "gap_eV": {"r²SCAN+rVV10": 1.3, "HSE06-D3(BJ)": 1.71}, "dipole_e_Å": 0.37}, {"state": "the path's start", "is": "a minimum", "energy_eV": -0.25, "lengths_Å": {"B159–Ge11": 3.16, "B159–B160": 1.75, "B159–H161": 1.31, "B160–H162": 1.32}}, {"state": "the path's end", "is": "no minimum, but the point to which the atoms were dragged", "energy_eV": 0.72, "lengths_Å": {"B159–Ge11": 2.2, "B159–B160": 2.26, "B159–H161": 2.33, "B160–H162": 1.58}, "other_bonds_since_the_reactants": "Ge11–H163 and Ge23–B159 formed"}, {"state": "the surface after the step", "is": "a minimum", "lengths_Å": {"B159–Ge11": 2.2}, "stiff_vibrations_per_cm": [2001, 2546, 2666], "bonded_neighbours_Å": {"Ge11": "H163 1.81, B159 2.20, Ge27 2.41, Ge12 2.53, Ge23 2.54", "B159": "H164 1.19, H162 1.20, H163 1.28, Ge11 2.20, Ge23 2.31", "H162": "B159 1.20"}, "loewdin_charges_e": {"Ge11": 0.35, "B159": -0.42, "H162": 0.07, "mean of all atoms": 0.03}, "gap_eV": {"r²SCAN+rVV10": 1.46, "HSE06-D3(BJ)": 1.87}, "band_edges_from_the_vacuum_eV": {"r²SCAN+rVV10": {"highest_filled": -4.98, "lowest_empty": -3.52}, "HSE06-D3(BJ)": {"highest_filled": -5.16, "lowest_empty": -3.3}}, "dipole_e_Å": 0.13, "other_bonds_since_the_reactants": "Ge11–H163 and Ge23–B159 formed"}, {"state": "the leaving gas", "is": "a molecule of BH₃", "stiff_vibrations_per_cm": [2558, 2691, 2693], "bonded_neighbours_Å": {"B160": "H161 1.19, H166 1.19, H165 1.19", "H161": "B160 1.19"}, "loewdin_charges_e": {"B160": 0.02, "H161": 0.06, "mean of all atoms": 0.05}, "homo_lumo_gap_eV": {"r²SCAN+rVV10": 6.27, "HSE06-D3(BJ)": 7.17}}]}, "structures": {"about": "Positions in Å of the reacting groups and the atoms that hold them, with the vacuum along +z. The slab is periodic in its plane, so two bonded atoms may be printed a cell apart. The minima and saddles are r²SCAN+rVV10's.", "the path's start": "Ge11 8.85 7.76 15.21; Ge12 11.24 7.76 15.97; Ge23 7.84 5.79 14.25; Ge27 7.84 9.73 14.24; B159 7.27 7.74 17.94; B160 5.71 7.79 18.72; H161 6.95 7.80 19.20; H162 6.06 7.73 17.45; H163 7.80 8.76 17.64; H164 7.78 6.68 17.72; H165 5.21 8.85 18.94; H166 5.19 6.77 19.03", "the surface after the step": "Ge11 8.82 7.84 15.31; Ge12 11.24 7.79 16.00; Ge23 7.77 5.73 14.36; Ge27 7.88 9.72 14.12; B159 7.33 6.67 16.43; H162 6.14 6.63 16.29; H163 7.59 7.90 16.63; H164 7.88 6.00 17.25"}, "notes_on_the_results": {"doubts": ["Another proposed path, which might be lower, came to nothing in DFT. What was to leave only moved into another bond."]}, "run_times": ["relaxations with the learned potential PET-MAD and D3(BJ) (158 atoms): 37 s on 8 vCPUs (AMD EPYC).", "search for the step's paths with the learned potential PET-MAD and D3(BJ) (166 atoms): 3,903 s on 16 vCPUs (AMD EPYC).", "r²SCAN+rVV10 relaxation in our DFT code, with the learned potential PET-MAD choosing the steps, 10 runs (158 to 166 atoms): 126 to 677 s each on 16 vCPUs (AMD EPYC, Intel Xeon).", "r²SCAN+rVV10 single point in our DFT code, with a search for lower electronic states, 16 runs (158 to 166 atoms): 199 to 1,124 s each on 16 vCPUs (AMD EPYC, Intel Xeon).", "r²SCAN+rVV10 relaxation of a molecule in our DFT code, with the learned potential PET-MAD choosing the steps, 2 runs (4 to 8 atoms): 18 to 46 s each on 8 vCPUs (AMD EPYC, Intel Xeon).", "r²SCAN+rVV10 single point of a molecule in our DFT code, with a search for lower electronic states, 2 runs (4 to 8 atoms): 19 to 85 s each on 8 vCPUs (AMD EPYC, Intel Xeon).", "r²SCAN+rVV10 search for saddles and their ends in our DFT code, with the learned potential PET-MAD choosing the steps, 2 runs (166 atoms): 9,679 to 36,061 s each on 16 vCPUs (Intel Xeon).", "search for the lowest product with the learned potential PET-MAD and D3(BJ) (166 atoms): 419 s on 16 vCPUs (AMD EPYC).", "rev-vdW-DF2 single point in our DFT code, with a search for lower electronic states, 2 runs (158 to 162 atoms): 223 to 538 s each on 16 vCPUs (AMD EPYC, Intel Xeon).", "RPBE single point in our DFT code, with a search for lower electronic states, 2 runs (158 to 162 atoms): 172 to 242 s each on 16 vCPUs (AMD EPYC, Intel Xeon).", "HSE06-D3(BJ) single point in our DFT code, with a search for lower electronic states, 2 runs (158 to 162 atoms): 38 to 43 s each on one H100.", "ωB97M-V single point in our DFT code, with a search for lower electronic states (162 atoms): 146 s on one H100.", "rev-vdW-DF2 single point of a molecule in our DFT code, with a search for lower electronic states, 2 runs (4 to 8 atoms): 9 to 22 s each on 8 vCPUs (AMD EPYC, Intel Xeon).", "RPBE single point of a molecule in our DFT code, with a search for lower electronic states, 2 runs (4 to 8 atoms): 6 to 12 s each on 8 vCPUs (AMD EPYC, Intel Xeon).", "HSE06-D3(BJ) single point of a molecule in our DFT code, with a search for lower electronic states, 2 runs (4 to 8 atoms): 13 to 23 s each on 8 vCPUs (AMD EPYC, Intel Xeon).", "rev-vdW-DF2 single points on 2 structures in our DFT code, with a search for lower electronic states (166 atoms): 700 s on 16 vCPUs (Intel Xeon).", "RPBE single points on 2 structures in our DFT code, with a search for lower electronic states (166 atoms): 507 s on 16 vCPUs (AMD EPYC).", "HSE06-D3(BJ) single points on 2 structures in our DFT code, with a search for lower electronic states (166 atoms): 82 s on one H100.", "r²SCAN+rVV10 force constants by finite differences in our DFT code, 3 runs (158 to 166 atoms): 621 to 3,177 s each on 16 vCPUs (AMD EPYC, Intel Xeon).", "r²SCAN+rVV10 force constants by finite differences in our DFT code, 2 runs (4 to 8 atoms): 83 to 161 s each on 8 vCPUs (AMD EPYC, Intel Xeon)."]}